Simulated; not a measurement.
{"formula": "Bi2SbAs3", "space_group": "Pmmn", "property": "electric field gradients and quadrupole couplings", "method": {"name": "r²SCAN+rVV10", "program": "dft", "known_error": "In our tests on 74 crystals, 83 quadrupole couplings of various elements lay typically 10% from the measured ones, and within 25% four times in five, though small ones can be far off."}, "notes": ["Spin–orbit coupling is left out, which can move the gradients at and beside Bi and Sb. In our tests it moved some heavy elements' by next to nothing, and Bi's in Bi₂Se₃ by over half."], "caution": "Some of these results are doubtful; see the notes after them.", "values": {"sites": null}, "structure": {"origin_choice": 2, "cell": {"a": 4.17, "b": 12.58, "c": 5.94}, "sites": [["Bi", "4e", 0.25, 0.5822, 0.2404], ["Sb", "2a", 0.25, 0.25, 0.2688], ["As", "2a", 0.25, 0.25, 0.7291], ["As", "4e", 0.25, 0.5904, 0.7579]], "relaxed_in": "r²SCAN+rVV10", "starting_structure": "a calculated one from the Alexandria database"}, "ground_state": {"method": "r²SCAN+rVV10", "program": "dft", "energy_above_hull_meV_per_atom": 61, "magnetic_order": "none"}, "notes_on_the_results": {"notes": ["The gradients are for atoms at rest. Vzz is the tensor's principal value of largest size, in 10²¹ V/m², and η its asymmetry. C_Q is the size of eQVzz/h, for ²⁰⁹Bi, which has spin 9/2 and Q = −422 mb (arXiv:2503.19488). A site's number counts its element's sites in the structure's order. None is given as a value, since a gradient at Bi didn't settle.", "The gradient at Bi didn't settle, since its Vzz of about −0.93 changes by 0.52 on a coarser mesh of k-points.", "Vzz at other sites: Sb −6.33, As1 +3.99, As2 −1.94.", "At another element's site that isn't called unsure, a coarser mesh of k-points may change the gradient by up to a quarter, or by 0.04 × 10²¹ V/m² where it is small."]}, "run_times": {"this_property": ["r²SCAN+rVV10 single point with electric field gradients, 2 runs (12 atoms, 800 eV cutoff): 41 s (288 k-points) and 72 s (648 k-points) on 16 vCPUs (AMD EPYC)."]}}